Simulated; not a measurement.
{"formula": "C12H24Br2FeN24O6", "space_group": "P-1", "property": "Bader charges", "method": {"name": "r²SCAN+rVV10, with Bader's analysis of the density", "program": "our DFT code", "known_error": "In our tests on over 100 crystals, our DFT code's and VASP's mean charges of an element differed by 0.01 e in the median, and by about 0.3 e at most, in perchlorates, where our DFT code's match a calculation with all the electrons."}, "notes": ["Sites are numbered by element in the order of the structure's list, and are given only where an element's atoms differ by 0.05 e or more.", "A Bader charge is not an oxidation state: in a salt it's usually smaller, and in an alloy it also counts how the atoms share the space.", "Our own script averages the atoms' charges, and gives any maximum of the density on a bond between two like atoms of a non-metal or metalloid to those atoms."], "caution": "The crystal's structure or ground state is in some doubt; see the notes after the results.", "values": {"mean_charges_e": {"Fe": 1.39, "C": 1.07, "O": -1.25, "N": -0.63, "H": 0.41, "Br": -0.73}, "charges_of_unlike_sites_e": {"C1": 1.06, "C2": 1.09, "C3": 1.02, "C4": 1.11, "C5": 1.08, "C6": 1.06, "N1": -0.74, "N2": -0.81, "N3": -0.95, "N4": -0.82, "N5": 0.01, "N6": 0.0, "N7": -0.81, "N8": -0.81, "N9": -0.92, "N10": -0.78, "N11": 0.0, "N12": -0.94, "H1": 0.59, "H2": 0.64, "H3": 0.2, "H4": 0.65, "H5": 0.61, "H6": 0.59, "H7": 0.18, "H8": 0.26, "H9": 0.64, "H10": 0.18, "H11": 0.21, "H12": 0.2}, "mean_basin_volumes_Å3": {"Fe": 8.0, "C": 8.6, "O": 17.4, "N": 12.3, "H": 3.6, "Br": 40.9}}, "structure": {"cell": {"a": 7.188, "b": 8.122, "c": 12.306, "alpha": 77.65, "beta": 75.57, "gamma": 88.95}, "sites": [["Fe", "1a", 0, 0, 0], ["C", "2i", 0.0678, 0.9676, 0.6705], ["C", "2i", 0.1343, 0.1638, 0.7538], ["C", "2i", 0.2656, 0.2662, 0.01], ["C", "2i", 0.4689, 0.7864, 0.1089], ["C", "2i", 0.4751, 0.1516, 0.2816], ["C", "2i", 0.4868, 0.6215, 0.655], ["O", "2i", -0.0025, 0.5104, 0.1349], ["O", "2i", 0.0794, 0.4425, 0.3411], ["O", "2i", 0.1481, 0.7951, 0.9971], ["N", "2i", 0.0063, 0.0833, 0.2199], ["N", "2i", 0.0379, 0.0397, 0.8333], ["N", "2i", 0.1589, 0.1228, 0.6501], ["N", "2i", 0.2365, 0.1309, 0.9732], ["N", "2i", 0.2717, 0.2199, 0.5514], ["N", "2i", 0.2959, 0.1409, 0.4729], ["N", "2i", 0.3785, 0.6029, 0.7591], ["N", "2i", 0.4013, 0.7471, 0.7989], ["N", "2i", 0.4174, 0.2247, 0.3743], ["N", "2i", 0.4052, 0.0971, 0.8978], ["N", "2i", 0.4493, 0.54, 0.034], ["N", "2i", 0.4516, 0.322, 0.9598], ["H", "2i", 0.0307, 0.6034, 0.5951], ["H", "2i", 0.0405, 0.4864, 0.2067], ["H", "2i", 0.0645, 0.9009, 0.6039], ["H", "2i", 0.0866, 0.6849, 0.0428], ["H", "2i", 0.1405, 0.5188, 0.8378], ["H", "2i", 0.1329, 0.5332, 0.3668], ["H", "2i", 0.1904, 0.2791, 0.7652], ["H", "2i", 0.1624, 0.3278, 0.0668], ["H", "2i", 0.2356, 0.7806, 0.924], ["H", "2i", 0.3223, 0.7733, 0.1598], ["H", "2i", 0.4245, 0.0274, 0.2811], ["H", "2i", 0.5064, 0.5313, 0.6006], ["Br", "2i", 0.2617, 0.7338, 0.4312]], "relaxed_in": "r²SCAN+rVV10", "starting_structure": "a measured one from the Crystallography Open Database"}, "ground_state": {"method": "r²SCAN+rVV10", "program": "our DFT code", "energy_above_hull_meV_per_atom": 339, "magnetic_order": "none"}, "notes_on_the_results": {"notes": ["The remaining notes are on the crystal's structure and ground state.", "Its volume ends 6% smaller than in the measured structure from which it began. The calculation leaves out thermal and zero-point expansion.", "At its size, the gap in r²SCAN+rVV10 is typically 20 to 40% too narrow, by our tests, and can be under half the real one."]}, "run_times": {"this_property": ["Our DFT code, r²SCAN+rVV10 single point with Bader charges (69 atoms, 72 k-points): 87 s on 16 vCPUs (AMD EPYC)."]}}